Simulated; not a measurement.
{"subject": "Diffusion of one In adatom on Ag(110)", "series": ["Adatoms on Ag(110), in which the adatom changes", "In adatoms on metals' fcc (110) faces, in which the substrate's metal changes"], "substrate": "The cell has Ag₈₄ and one adatom, in 11.53 × 12.23 Å at 90°, and is 24.1 Å high. It was cut from the fcc crystal (a = 4.077 Å in r²SCAN+rVV10), with close-packed rows along x, and its lowest 36 atoms are held. The clean slab was relaxed in each semilocal method, also from one random shake, which found nothing lower by over 0.02 eV. No other reconstruction was tried, whatever the real face does.", "method": {"r²SCAN+rVV10": "Plane-wave PAW in the DFT code, with a cutoff of 450 eV (the middle of a smooth one), 3 × 3 k-points centred on Γ, Gaussian smearing of 0.15 eV extrapolated to zero, and a dipole correction. Sites and saddles were run without spin, unless a test of each found a lower magnetic state. Each site and saddle is converged to 0.03 eV/Å on DFT's own forces, and each saddle's DFT curvature along its path is negative or nearly zero, unless a doubt says otherwise. Forces had an SCF tolerance of 1e-6 eV an atom, which is looser than the default. Each energy had the default, and the program's search for lower electronic states.", "PBEsol": "Converged in the same way at its own lattice constant (-0.6%), with a cutoff of 420 eV. Its points began at r²SCAN+rVV10's, and it had no search of its own for other sites or paths.", "RPBE": "Converged in the same way at its own lattice constant (+3.3%), with a cutoff of 420 eV. Its points began at r²SCAN+rVV10's, and it had no search of its own for other sites or paths.", "search": "The learned potential PET-MAD-S v1.6.0, corrected to this case's 19 r²SCAN+rVV10 points, proposed the structures. From 7 unlike places it found 1 site and traced 2 paths between sites, and 2 exchanges with one surface atom, of which DFT followed the lowest if it came within about 0.6 eV of the hops. Every energy here is DFT's, but which sites a saddle joins, and the stability of each point in other directions, rest on that corrected potential.", "left_out": "The energies have no zero-point or thermal part, and no spin–orbit coupling. The cell is neutral, and the surface has no defects but those named."}, "known_errors": ["Against 87 measured barriers on flat faces, mostly of metals, r²SCAN+rVV10's median error is 26% (0.08 eV), more often too high than too low, which misses our mark of 20%. Between cases that share an adatom or a substrate and differ by over 0.1 eV, it has the right order in 169 of 186 pairs, with a mean error of 47% of the mean difference. The measurements have errors too, and those of different laboratories sometimes differ severalfold. On the 67 that all three have, the median errors are 25% in r²SCAN+rVV10, 26% in PBEsol and 19% in RPBE.", "Against 26 measured adsorption energies of metal atoms, nearly all on metals, r²SCAN+rVV10's median error is 26% (0.53 eV; always guessing the measured median gives 15%), and it binds too strongly in 21. That misses our mark of 10%.", "A harder search from other starts, begun on another potential, was made for 24 random cases of this sort. It changed none of 31 barriers by over 0.03 eV, and 2 more had a value in only one of the searches. Rearranged structures are only met by chance, and it met one over 0.1 eV below the usual search's lowest in 1 of those cases. In one its lowest site was 1.6 eV (20%) higher.", "In 15 random cases on flat metals, two more layers with a finer k-mesh and more vacuum changed barriers by a mean of 0.01 eV (2% of their mean size) and at most 0.03 eV, and adsorption energies by a mean of 0.04 eV (1% or less of their mean size) and at most 0.14 eV. In 1 case the larger cell gave no barrier. In one more the two cells' lowest sites were unlike structures, 2.8 eV apart.", "In 11 random cases on flat metals, a wider cell changed barriers by a mean of 0.01 eV (3% of their mean size) and at most 0.07 eV, and adsorption energies by a mean of 0.04 eV (1% of their mean size) and at most 0.11 eV. In one more the two cells' lowest sites were unlike structures, 1.1 eV apart."], "meanings": "An adsorption energy is from the clean slab and the free atom, and is negative where the atom binds. A barrier for hopping is the highest saddle on the lowest route that was found from the adatom's lowest site to a copy of it, less that site's energy. A structure counts as rearranged, and not as a site, if an atom of the slab has left its place, or if the adatom lies over 2 Å below where it would touch the slab from above (by covalent radii). In an exchange the adatom takes a surface atom's place, and that atom becomes the adatom. Its barrier also counts from the lowest site.", "energies_eV": {"barrier for hopping, in the easiest direction": {"r²SCAN+rVV10": 0.207, "PBEsol": 0.228, "RPBE": 0.143}, "barrier for hopping, in any other direction": {"r²SCAN+rVV10": 0.723, "PBEsol": 0.734, "RPBE": 0.487}, "barrier for exchange with a surface atom": {"r²SCAN+rVV10": 0.223, "PBEsol": 0.254, "RPBE": 0.174}, "adsorption energy": {"r²SCAN+rVV10": -3.01, "PBEsol": -3.072, "RPBE": -2.123}}, "agreement_between_methods": ["The barrier for hopping spans 0.085 eV among these 3 methods, or 44% of their mean size.", "The adsorption energy spans 0.949 eV among these 3 methods, or 35% of their mean size.", "Of the easiest hop and exchange, the easiest hop is lower in PBEsol and RPBE, while the two lie within 0.02 eV in r²SCAN+rVV10.", "They agree on the sign of each energy that more than one of them gives."], "rates_per_second": {"about": "At 25, 100, 250 and 400 °C, for crossing one copy of that saddle from the site that its barrier counts from, by transition-state theory with no tunnelling or recrossing. Every method takes r²SCAN+rVV10's prefactors, which treat the adatom alone, on a held slab, as a quantum harmonic oscillator. The prefactors haven't been checked against measurements, and an error of 0.1 eV in a barrier changes a rate 49-fold at 25 °C and 5.6-fold at 400 °C.", "hopping, in the easiest direction": {"prefactor": "1.4e12, 1.4e12, 1.4e12, 1.4e12 (from vibrations of 1.6, 2.6 and 2.7 THz at the site, and 2.5 and 3.2 THz across the saddle)", "note": "The barrier is under 3 kT from 400 °C in RPBE. The motion is then no longer by separate hops, and the rate is only a scale.", "r²SCAN+rVV10": "4.4e8, 2.2e9, 1.4e10, 3.9e10", "PBEsol": "1.9e8, 1.1e9, 8.8e9, 2.7e10", "RPBE": "5.3e9, 1.6e10, 5.8e10, 1.2e11", "fastest_over_slowest": "27, 14, 6.6, 4.3"}, "hopping, in any other direction": {"prefactor": "2.0e12, 2.0e12, 2.0e12, 2.0e12 (from vibrations of 1.6, 2.6 and 2.7 THz at the site, and 1.8 and 3.1 THz across the saddle)", "r²SCAN+rVV10": "1.2e0, 3.4e2, 2.2e5, 7.7e6", "PBEsol": "7.8e-1, 2.4e2, 1.7e5, 6.4e6", "RPBE": "1.2e4, 5.3e5, 4.0e7, 4.5e8", "fastest_over_slowest": "1.5e4, 2.2e3, 2.4e2, 71"}, "exchange with a surface atom": {"prefactor": "1.4e12, 1.4e12, 1.4e12, 1.4e12 (assumed to be that for hopping in the easiest direction, so these rates may be tenfold off or more)", "note": "The barrier is under 3 kT from 400 °C in RPBE. The motion is then no longer by separate hops, and the rate is only a scale.", "r²SCAN+rVV10": "2.3e8, 1.3e9, 9.8e9, 2.9e10", "PBEsol": "7.0e7, 5.1e8, 4.9e9, 1.7e10", "RPBE": "1.6e9, 6.2e9, 2.9e10, 6.9e10", "fastest_over_slowest": "23, 12, 5.9, 4"}}, "routes_in_r²SCAN+rVV10": {"barrier for hopping, in the easiest direction": "The route runs along the close-packed rows. On the corrected potential the route has 1 move, of 2.9 Å, and advances by (2.9, 0.0) Å.", "barrier for hopping, in any other direction": "The route runs across the close-packed rows. On the corrected potential the route has 1 move, of 4.1 Å, and advances by (0.0, -4.1) Å.", "barrier for exchange with a surface atom": "On the corrected potential the Ag atom that is pushed out ends 5.0 Å from where the adatom was, across the close-packed rows."}, "sites_and_saddles_in_r²SCAN+rVV10": {"lowest site": {"place": "a hollow of the trough", "nearest_neighbours_A": "4 Ag at 2.87, 1 Ag at 2.88", "height_over_the_clean_slab's_outermost_atom_A": 1.43, "most_displaced_atom_of_the_slab": "Ag, by 0.12 Å", "adatom's_Bader_charge_e": 0.32, "adatom's_Hirshfeld_moment_muB": 0.0, "change_in_the_work_function_eV": 0.05, "atoms_around_the_adatom_A": "In 0.00 0.00 0.00; Ag 0.00 0.00 -2.87; Ag -1.44 2.06 -1.39; Ag -1.44 -2.06 -1.39; Ag 1.44 2.06 -1.39; Ag 1.44 -2.06 -1.39; Ag -2.88 0.00 -2.74; Ag 2.88 0.00 -2.74"}, "saddle of the hop in the easiest direction": {"energy_over_the_lowest_site_eV": 0.207, "place": "a long bridge, in the trough", "nearest_neighbours_A": "2 Ag at 2.70, 2 Ag at 3.13", "height_over_the_clean_slab's_outermost_atom_A": 1.49, "most_displaced_atom_of_the_slab": "Ag, by 0.23 Å", "adatom's_Bader_charge_e": 0.35, "adatom's_Hirshfeld_moment_muB": 0.0, "change_in_the_work_function_eV": 0.01, "adatom's_rough_share_of_the_motion_along_the_path": 0.94, "atoms_around_the_adatom_A": "In 0.00 0.00 0.00; Ag 0.00 2.27 -1.46; Ag 0.00 -2.27 -1.47; Ag 1.42 0.00 -2.79; Ag -1.43 0.00 -2.79; Ag 2.85 -2.05 -1.47; Ag 2.85 2.05 -1.47; Ag -2.85 -2.05 -1.47; Ag -2.86 2.05 -1.47"}, "saddle of the hop in another direction": {"energy_over_the_lowest_site_eV": 0.723, "place": "a short bridge, on a row", "nearest_neighbours_A": "1 Ag at 2.72, 1 Ag at 2.73", "height_over_the_clean_slab's_outermost_atom_A": 2.23, "most_displaced_atom_of_the_slab": "Ag, by 0.08 Å", "adatom's_Bader_charge_e": 0.4, "adatom's_Hirshfeld_moment_muB": 0.0, "change_in_the_work_function_eV": -0.19, "adatom's_rough_share_of_the_motion_along_the_path": 0.98, "atoms_around_the_adatom_A": "In 0.00 0.00 0.00; Ag 1.50 0.00 -2.27; Ag -1.51 0.00 -2.27; Ag -0.01 2.03 -3.55; Ag -0.01 -2.04 -3.55; Ag 1.43 4.06 -2.22; Ag -1.45 4.06 -2.22; Ag 1.43 -4.07 -2.22; Ag -1.45 -4.07 -2.22; Ag 4.32 0.00 -2.21; Ag -4.34 0.00 -2.21"}, "saddle of the exchange": {"energy_over_the_lowest_site_eV": 0.223, "nearest_neighbours_A": "1 Ag at 2.71, 1 Ag at 2.78, 1 Ag at 2.82, 1 Ag at 2.99, 1 Ag at 3.19", "height_over_the_clean_slab's_outermost_atom_A": 1.2, "most_displaced_atom_of_the_slab": "Ag, by 0.99 Å, with its neighbours 1 Ag at 2.71, 1 In at 2.71, 1 Ag at 2.74, 1 Ag at 2.91, 1 Ag at 2.97, 1 Ag at 3.17 Å", "adatom's_Bader_charge_e": 0.33, "adatom's_Hirshfeld_moment_muB": 0.0, "change_in_the_work_function_eV": 0.03, "adatom's_rough_share_of_the_motion_along_the_path": 0.42, "atoms_around_the_adatom_A": "In 0.00 0.00 0.00; Ag -0.63 -2.54 -0.70; Ag -0.60 2.45 -1.17; Ag 0.89 0.38 -2.65; Ag 2.18 -1.69 -1.16; Ag -1.98 0.32 -2.48; Ag 2.27 2.34 -1.18; Ag -3.39 -1.74 -1.17"}, "end of the exchange": {"nearest_neighbours_A": "1 Ag at 2.80, 1 Ag at 2.85, 1 Ag at 2.88, 1 Ag at 2.89, 1 Ag at 2.93, 1 Ag at 3.01, 1 Ag at 3.05, 1 Ag at 3.14", "height_over_the_clean_slab's_outermost_atom_A": 0.23, "most_displaced_atom_of_the_slab": "Ag, by 2.78 Å, with its neighbours 1 Ag at 2.71, 1 In at 2.80, 2 Ag at 2.80, 1 Ag at 2.81 Å", "place": "in the place of the atom that it pushed out", "adatom's_Bader_charge_e": 0.37, "adatom's_Hirshfeld_moment_muB": 0.0, "change_in_the_work_function_eV": -0.05, "atoms_around_the_adatom_A": "In 0.00 0.00 0.00; Ag -1.46 -2.16 1.02; Ag 1.42 1.92 -1.56; Ag 2.87 -0.13 -0.21; Ag -1.47 1.93 -1.57; Ag -2.93 -0.10 -0.19; Ag 1.41 -2.16 -1.55; Ag -0.03 -0.12 -3.04; Ag -1.48 -2.19 -1.69; Ag -0.03 3.96 -0.23; Ag 2.86 -0.13 -3.05"}}, "clean_surface": {"work_function_eV": {"r²SCAN+rVV10": 4.19, "PBEsol": 4.29, "RPBE": 3.98}, "top_layer's_d_band_centre_from_the_Fermi_level_eV": {"r²SCAN+rVV10": {"Ag": -4.32}}}, "free_atom": {"moment_muB": {"r²SCAN+rVV10": 1.0, "PBEsol": 1.0, "RPBE": 1.0}}, "run_times": ["r²SCAN+rVV10 relaxation of a bulk metal in the DFT code (1 atoms): 8 s on 8 vCPUs (AMD EPYC).", "r²SCAN+rVV10 relaxation of a clean slab (84 atoms): 518 s on 16 vCPUs (AMD EPYC).", "search for sites and paths on the learned potential PET-MAD-S v1.6.0 (85 atoms): 144 s on 8 vCPUs (Intel Xeon).", "r²SCAN+rVV10 single points that steer the search in the DFT code, 3 runs (85 atoms): 9 to 19 s each on one H100.", "search for sites and paths on the learned potential PET-MAD-S v1.6.0, corrected to the DFT points so far, 2 runs (85 atoms): 264 to 426 s each on 8 vCPUs (AMD EPYC, Intel Xeon).", "r²SCAN+rVV10 points that settle a minimum, and its search for lower states, in the DFT code, 2 runs (85 atoms): 41 to 42 s each on one H100.", "r²SCAN+rVV10 points that settle a saddle, and its search for lower states, in the DFT code, 4 runs (85 atoms): 47 to 75 s each on one H100.", "r²SCAN+rVV10 single point of a clean slab, with the search for lower states, in the DFT code (84 atoms): 584 s on 16 vCPUs (AMD EPYC).", "r²SCAN+rVV10 states of a free atom in the DFT code (1 atoms): 169 s on 8 vCPUs (AMD EPYC).", "r²SCAN+rVV10 single points for the adatom's vibrations in the DFT code, 3 runs (85 atoms): 30 to 63 s each on one H100.", "PBEsol relaxation of a bulk metal in the DFT code (1 atoms): 8 s on 8 vCPUs (AMD EPYC).", "PBEsol relaxation of a clean slab, 2 runs (84 atoms): 24 to 316 s each on 16 vCPUs (AMD EPYC).", "PBEsol single point of a clean slab, with the search for lower states, in the DFT code (84 atoms): 492 s on 16 vCPUs (AMD EPYC).", "PBEsol states of a free atom in the DFT code (1 atoms): 49 s on 8 vCPUs (AMD EPYC).", "PBEsol points that settle a minimum, and its search for lower states, in the DFT code (85 atoms): 26 s on one H100.", "PBEsol points that settle a saddle, and its search for lower states, in the DFT code, 4 runs (85 atoms): 28 to 49 s each on one H100.", "RPBE relaxation of a bulk metal in the DFT code (1 atoms): 8 s on 8 vCPUs (AMD EPYC).", "RPBE relaxation of a clean slab, 2 runs (84 atoms): 24 to 328 s each on 16 vCPUs (AMD EPYC).", "RPBE single point of a clean slab, with the search for lower states, in the DFT code (84 atoms): 362 s on 16 vCPUs (AMD EPYC).", "RPBE states of a free atom in the DFT code (1 atoms): 86 s on 8 vCPUs (AMD EPYC).", "RPBE points that settle a minimum, and its search for lower states, in the DFT code (85 atoms): 31 s on one H100.", "RPBE points that settle a saddle, and its search for lower states, in the DFT code, 4 runs (85 atoms): 30 to 52 s each on one H100."]}